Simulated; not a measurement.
{"formula": "YbSe2", "space_group": "P4/nmm", "property": "magnetic moments under pressure", "method": {"name": "r²SCAN, from cells of slightly less and more volume with the shape and atoms relaxed, at 0 K", "program": "dft", "known_error": "In our tests of r²SCAN on three strongly magnetic metals, the net moment's fall with pressure was within 12% of the measured one in two of them, but three times too small in YFe₂, and in 29 crystals whose d ln m/d ln V was 1 or more, another meta-GGA found no magnetic order in half, and typically differed by a factor of two in the rest."}, "notes": ["The values leave out spin–orbit coupling.", "The remaining notes are on the crystal's structure and ground state.", "r²SCAN binds trivalent Yb too weakly, by about 0.6 eV for each Yb atom beyond its usual error, and divalent YbCl₂ by 0.4, in our tests against measurement. It also puts Yb's filled 4f levels too high, which narrows the gap of a compound of divalent Yb or closes it.", "r²SCAN can give a metal moments that are too large, or that the real one lacks, and can choose the wrong order."], "caution": "The crystal's structure or ground state is in some doubt; see the notes after the results.", "structure": {"origin_choice": 2, "cell": {"a": 3.977, "c": 8.625}, "sites": [["Yb", "2c", 0.25, 0.25, 0.2897], ["Se", "2a", 0.75, 0.25, 0], ["Se", "2c", 0.25, 0.25, 0.6331]], "relaxed_in": "r²SCAN", "starting_structure": "a calculated one from the Materials Project"}, "values": {"log_moment_slope_with_log_volume": -0.22, "hydrostatic_bulk_modulus_GPa": 65.2}, "ground_state": {"method": "r²SCAN", "program": "dft", "energy_above_hull_meV_per_atom": 40, "magnetic_order": "ferromagnetic", "kind_of_order_is_decided_in_this_method": false}, "notes_on_the_results": {"notes": ["With 2% less and more volume (steps of 0.02 in ln V), and the shape and atoms relaxed, in the same magnetic order, the pressure changes by +1.37 and −1.24 GPa, which is a bulk modulus of 65.2 GPa. Each 1% of volume changes a by 0.25% and c by 0.50%.", "The integral of the spin density's size, which is 0.21 μB per atom, changes by +0.31% when squeezed and by −0.56% when stretched, so d ln m/d ln V is −0.22. The net moment changes by +0.001 and −0.003 μB per formula unit.", "The remaining notes are on the crystal's structure and ground state.", "Learned potentials relaxed some other structures of this formula and put them higher, and DFT didn't calculate them, so one may still be lower.", "A distortion to a lower symmetry strains the crystal by up to 0.4%, which is averaged out in the structure that is given.", "With an open 4f shell on Yb, the crystal may really have a gap: in our tests r²SCAN left none in NaYbS₂, to which HSE06 gave 2.2 eV.", "Spin–orbit coupling takes the ground state's density of states at the Fermi level from 1.48 to 2.84 per eV per atom. So large a change may come from a sharp peak, and is then unreliable.", "Spin–orbit coupling takes the ground state's largest spin moment from 0.53 to 0.34 μB."]}, "run_times": {"this_property": ["r²SCAN relaxation in a fixed cell, 6 runs (6 atoms, 648 k-points, spin-polarised): from 47 s (1 step) to 2.9 min (4 steps) on 16 vCPUs (AMD EPYC), summing to 11 min."]}}